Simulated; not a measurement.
{"series": "on bare TiN(100): SiMe₃L dissociates at its bond to L", "what_changes": "the ligand L", "about": "These values are gathered from the members' own records, and the series may have further members that aren't given here. A pair of members is compared in the methods that have both. The methods disagree on it if two put it in opposite orders, each by more than any stated margin, and it's otherwise too close to tell if one is within that margin. Signs are counted likewise. A percentage is null where the mean size is within the margin. Agreement between methods doesn't show that they're right.", "quantities": [{"quantity": "the barrier from the lowest earlier minimum on the surface to the saddle, in eV", "methods_and_checks": ["Plane-wave PAW DFT on slabs in the DFT code, with no zero-point terms. A learned potential proposed the structures, r²SCAN+rVV10 converged them, and any other method is a single point on those. This sort of step missed our check against measurements. Against 10 barriers from the gas to the dissociation of H₂, CH₄ and NH₃ on elemental metals, derived from experiments, r²SCAN+rVV10 was off by 0.34 eV on average (55% of their mean size), and too low in 9. Of 24 differences over 0.3 eV between those cases, r²SCAN+rVV10 had the right sign in 24, and was off by 0.26 eV (35%) on average. Most of the references are for a rigid face, where ours relaxes. That of H₂ on Ru is on the way in from the gas, where ours is a later saddle. No precursor was checked. RPBE has no dispersion term, so can put a state that dispersion binds, as it does a large adsorbed molecule, far too high. The methods' agreement is therefore also counted without it."], "members": [{"member": "Cl", "note": "Its own record lists a doubt. The program warned of one of its states in rev-vdW-DF2 and RPBE.", "r²SCAN+rVV10": 0.86, "rev-vdW-DF2": 0.9, "RPBE": 1.03}, {"member": "NHSiMe₃", "note": "Its own record lists a doubt. The program warned of one of its states in rev-vdW-DF2 and RPBE.", "r²SCAN+rVV10": 0.38, "rev-vdW-DF2": 0.49, "RPBE": 1.2}, {"member": "NMe₂", "note": "Its own record lists a doubt. The program warned of one of its states in rev-vdW-DF2 and RPBE.", "r²SCAN+rVV10": 1.25, "rev-vdW-DF2": 1.24, "RPBE": 1.52}], "agreement": {"margin": 0.03, "all methods but RPBE": {"on_each_member's_sign": {"agree": 3, "disagree": 0}, "on_each_pair's_order": {"agree": 3, "disagree": 0}}, "all methods": {"on_each_member's_sign": {"agree": 3, "disagree": 0}, "on_each_pair's_order": {"agree": 2, "disagree": 1}}, "rev-vdW-DF2 against r²SCAN+rVV10": {"on_each_member's_sign": {"agree": 3, "disagree": 0}, "on_each_pair's_order": {"agree": 3, "disagree": 0}, "mean_difference": 0.0467, "mean_absolute_difference_as_percent_of_the_mean_size": 6.4, "mean_absolute_difference_in_changes_between_members_as_percent_of_their_mean_size": 13.8}, "RPBE against r²SCAN+rVV10": {"on_each_member's_sign": {"agree": 3, "disagree": 0}, "on_each_pair's_order": {"agree": 2, "disagree": 1}, "mean_difference": 0.42, "mean_absolute_difference_as_percent_of_the_mean_size": 50.6, "mean_absolute_difference_in_changes_between_members_as_percent_of_their_mean_size": 74.7}}}, {"quantity": "the largest rise on the whole way from the reactants to the products, any desorption included, in eV", "methods_and_checks": ["Plane-wave PAW DFT on slabs in the DFT code, with no zero-point terms. A learned potential proposed the structures, r²SCAN+rVV10 converged them, and any other method is a single point on those. This sort of step missed our check against measurements. Against 10 barriers from the gas to the dissociation of H₂, CH₄ and NH₃ on elemental metals, derived from experiments, r²SCAN+rVV10 was off by 0.34 eV on average (55% of their mean size), and too low in 9. Of 24 differences over 0.3 eV between those cases, r²SCAN+rVV10 had the right sign in 24, and was off by 0.26 eV (35%) on average. Most of the references are for a rigid face, where ours relaxes. That of H₂ on Ru is on the way in from the gas, where ours is a later saddle. No precursor was checked. RPBE has no dispersion term, so can put a state that dispersion binds, as it does a large adsorbed molecule, far too high. The methods' agreement is therefore also counted without it."], "members": [{"member": "Cl", "note": "Its own record lists a doubt. The program warned of one of its states in rev-vdW-DF2 and RPBE.", "r²SCAN+rVV10": 0.86, "rev-vdW-DF2": 0.9, "RPBE": 1.4}, {"member": "NHSiMe₃", "note": "Its own record lists a doubt. The program warned of one of its states in rev-vdW-DF2 and RPBE.", "r²SCAN+rVV10": 0.38, "rev-vdW-DF2": 0.49, "RPBE": 2.02}, {"member": "NMe₂", "note": "Its own record lists a doubt. The program warned of one of its states in rev-vdW-DF2 and RPBE.", "r²SCAN+rVV10": 1.25, "rev-vdW-DF2": 1.24, "RPBE": 2.2}], "agreement": {"margin": 0.03, "all methods but RPBE": {"on_each_member's_sign": {"agree": 3, "disagree": 0}, "on_each_pair's_order": {"agree": 3, "disagree": 0}}, "all methods": {"on_each_member's_sign": {"agree": 3, "disagree": 0}, "on_each_pair's_order": {"agree": 2, "disagree": 1}}, "rev-vdW-DF2 against r²SCAN+rVV10": {"on_each_member's_sign": {"agree": 3, "disagree": 0}, "on_each_pair's_order": {"agree": 3, "disagree": 0}, "mean_difference": 0.0467, "mean_absolute_difference_as_percent_of_the_mean_size": 6.4, "mean_absolute_difference_in_changes_between_members_as_percent_of_their_mean_size": 13.8}, "RPBE against r²SCAN+rVV10": {"on_each_member's_sign": {"agree": 3, "disagree": 0}, "on_each_pair's_order": {"agree": 2, "disagree": 1}, "mean_difference": 1.04, "mean_absolute_difference_as_percent_of_the_mean_size": 125.7, "mean_absolute_difference_in_changes_between_members_as_percent_of_their_mean_size": 126.4}}}, {"quantity": "the saddle's energy from the gas, in eV", "methods_and_checks": ["Plane-wave PAW DFT on slabs in the DFT code, with no zero-point terms. A learned potential proposed the structures, r²SCAN+rVV10 converged them, and any other method is a single point on those. This sort of step missed our check against measurements. Against 10 barriers from the gas to the dissociation of H₂, CH₄ and NH₃ on elemental metals, derived from experiments, r²SCAN+rVV10 was off by 0.34 eV on average (55% of their mean size), and too low in 9. Of 24 differences over 0.3 eV between those cases, r²SCAN+rVV10 had the right sign in 24, and was off by 0.26 eV (35%) on average. Most of the references are for a rigid face, where ours relaxes. That of H₂ on Ru is on the way in from the gas, where ours is a later saddle. No precursor was checked. RPBE has no dispersion term, so can put a state that dispersion binds, as it does a large adsorbed molecule, far too high. The methods' agreement is therefore also counted without it."], "members": [{"member": "Cl", "note": "Its own record lists a doubt. The program warned of one of its states in rev-vdW-DF2 and RPBE.", "rev-vdW-DF2": 0.33, "RPBE": 1.4}, {"member": "NHSiMe₃", "note": "Its own record lists a doubt. The program warned of one of its states in rev-vdW-DF2 and RPBE.", "rev-vdW-DF2": -0.28, "RPBE": 2.02}, {"member": "NMe₂", "note": "Its own record lists a doubt. The program warned of one of its states in RPBE.", "r²SCAN+rVV10": 0.04, "rev-vdW-DF2": 0.26, "RPBE": 2.2}]}, {"quantity": "the adsorption energy, in eV", "methods_and_checks": ["Plane-wave PAW DFT on slabs in the DFT code, with no zero-point terms. A learned potential proposed the structures, r²SCAN+rVV10 converged them, and any other method is a single point on those. This sort of step missed our check against measurements. Against 10 barriers from the gas to the dissociation of H₂, CH₄ and NH₃ on elemental metals, derived from experiments, r²SCAN+rVV10 was off by 0.34 eV on average (55% of their mean size), and too low in 9. Of 24 differences over 0.3 eV between those cases, r²SCAN+rVV10 had the right sign in 24, and was off by 0.26 eV (35%) on average. Most of the references are for a rigid face, where ours relaxes. That of H₂ on Ru is on the way in from the gas, where ours is a later saddle. No precursor was checked. RPBE has no dispersion term, so can put a state that dispersion binds, as it does a large adsorbed molecule, far too high. The methods' agreement is therefore also counted without it."], "members": [{"member": "Cl", "note": "Its own record lists a doubt. The program warned of one of its states in rev-vdW-DF2 and RPBE.", "r²SCAN+rVV10": -0.7, "rev-vdW-DF2": -0.57, "RPBE": 0.37}, {"member": "NHSiMe₃", "note": "Its own record lists a doubt. The program warned of one of its states in rev-vdW-DF2 and RPBE.", "r²SCAN+rVV10": -1.0, "rev-vdW-DF2": -0.77, "RPBE": 0.81}, {"member": "NMe₂", "note": "Its own record lists a doubt. The program warned of one of its states in rev-vdW-DF2 and RPBE.", "r²SCAN+rVV10": -1.21, "rev-vdW-DF2": -0.98, "RPBE": 0.68}], "agreement": {"margin": 0.03, "all methods but RPBE": {"on_each_member's_sign": {"agree": 3, "disagree": 0}, "on_each_pair's_order": {"agree": 3, "disagree": 0}}, "all methods": {"on_each_member's_sign": {"agree": 0, "disagree": 3}, "on_each_pair's_order": {"agree": 1, "disagree": 2}}, "rev-vdW-DF2 against r²SCAN+rVV10": {"on_each_member's_sign": {"agree": 3, "disagree": 0}, "on_each_pair's_order": {"agree": 3, "disagree": 0}, "mean_difference": 0.197, "mean_absolute_difference_as_percent_of_the_mean_size": 20.3, "mean_absolute_difference_in_changes_between_members_as_percent_of_their_mean_size": 19.6}, "RPBE against r²SCAN+rVV10": {"on_each_member's_sign": {"agree": 0, "disagree": 3}, "on_each_pair's_order": {"agree": 1, "disagree": 2}, "mean_difference": 1.59, "mean_absolute_difference_as_percent_of_the_mean_size": 163.9, "mean_absolute_difference_in_changes_between_members_as_percent_of_their_mean_size": 160.8}}}, {"quantity": "the reaction energy, in eV", "methods_and_checks": ["Plane-wave PAW DFT on slabs in the DFT code, with no zero-point terms. A learned potential proposed the structures, r²SCAN+rVV10 converged them, and any other method is a single point on those. This sort of step missed our check against measurements. Against 10 barriers from the gas to the dissociation of H₂, CH₄ and NH₃ on elemental metals, derived from experiments, r²SCAN+rVV10 was off by 0.34 eV on average (55% of their mean size), and too low in 9. Of 24 differences over 0.3 eV between those cases, r²SCAN+rVV10 had the right sign in 24, and was off by 0.26 eV (35%) on average. Most of the references are for a rigid face, where ours relaxes. That of H₂ on Ru is on the way in from the gas, where ours is a later saddle. No precursor was checked. RPBE has no dispersion term, so can put a state that dispersion binds, as it does a large adsorbed molecule, far too high. The methods' agreement is therefore also counted without it."], "members": [{"member": "Cl", "note": "Its own record lists a doubt.", "r²SCAN+rVV10": -1.43, "rev-vdW-DF2": -1.11, "RPBE": 0.35}, {"member": "NHSiMe₃", "note": "Its own record lists a doubt. The program warned of one of its states in rev-vdW-DF2 and RPBE.", "rev-vdW-DF2": -0.68, "RPBE": 1.31}, {"member": "NMe₂", "note": "Its own record lists a doubt.", "rev-vdW-DF2": -0.65, "RPBE": 1.11}]}]}